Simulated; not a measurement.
{"formula": "KNbSiO5", "space_group": "C2/c", "property": "spin–orbit splittings at the band edges", "method": {"name": "r²SCAN with spin–orbit coupling", "program": "dft", "known_error": "In our tests on 11 semiconductors with no atom heavier than tellurium, r²SCAN's split-off energies were typically 5% under the measured ones (in Carrier and Wei, arXiv:cond-mat/0403409), while its gaps are usually too narrow, and its spin splittings have had only one test against measurement (Sakano et al., arXiv:1205.3005)."}, "notes": ["The bands, and so the gap, were made self-consistent with spin–orbit coupling, with no atom moved.", "The crystal has an inversion, which with time reversal keeps every level twofold, so no band's spins are split.", "Coordinates of k are in the reciprocal axes of the conventional cell.", "The remaining notes are on the crystal's structure and ground state.", "In a wide-gap oxide of Ti, V, Nb, Ta, Mo or W, the gap in r²SCAN is typically 0 to 15% below the measured edge of absorption, by our tests."], "structure": {"cell": {"a": 6.931, "b": 9.022, "c": 7.438, "beta": 115.94}, "sites": [["K", "4e", 0, 0.3314, 0.25], ["Nb", "4a", 0, 0, 0], ["Si", "4e", 0, 0.6874, 0.25], ["O", "4e", 0, 0.0575, 0.25], ["O", "8f", 0.0801, 0.2059, 0.6165], ["O", "8f", 0.1971, 0.4222, 0.8918]], "relaxed_in": "r²SCAN", "starting_structure": "a calculated one from the Alexandria database"}, "values": {"r²SCAN_gap_without_the_coupling_eV": 3.28, "r²SCAN_gap_with_the_coupling_eV": 3.27, "valence_top_at": "near k = (0.48, 0, −0.13)", "conduction_bottom_at": "zone-boundary point k = (0.5, 0.5, 0)", "valence_spin_splitting_meV": 0, "valence_spin_splitting_coefficient_α_eV_Å": 0, "conduction_spin_splitting_meV": 0, "conduction_spin_splitting_coefficient_α_eV_Å": 0}, "ground_state": {"method": "r²SCAN", "program": "dft", "energy_above_hull_meV_per_atom": 62, "magnetic_order": "none"}, "notes_on_the_results": {"notes": ["Without the coupling, neither edge is a threefold level that lies clear of the other bands, so no split-off energy is given."]}, "run_times": {"this_property": ["r²SCAN+SOC single point with band energies (16 atoms, 48 k-points, with a search for the band edges over many further k-points): 13 s on 16 vCPUs (Intel Xeon)."]}}